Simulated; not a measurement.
{"material": "RuGa on ZnTe(110)", "family": "metallic compounds on III–V and II–VI semiconductors", "design": {"semiconductor": "ZnTe", "face": "(110)", "contact": "RuGa"}, "name": "RuGa on ZnTe(110)", "semiconductor": "ZnTe", "semiconductor_face": "(110)", "contact": "RuGa", "contact_structure": "relaxed from COD 1523920", "contact_space_group": "Pm-3m", "spin": "none, so any magnetic order is left out", "terminating_element": null, "segregated_element": null, "method": "Periodic cells of alternating semiconductor and contact, each with two interfaces and its own orientation of the contact, which takes the strain. The learned potential PET-MAD chose each cell's endings and arrangement. Our DFT code then relaxed all but the semiconductor's middle in r²SCAN (PAW, 480 eV). A barrier joins r²SCAN's Fermi level to the bulk's HSE06 band edges through the electrostatic potential in that middle, with spin–orbit coupling in the valence edge. It and the interface energy are means of the cell's two interfaces. The interface energy is against the bulk semiconductor and the strained contact, whose strain energy is the learned potential's, at the chemical potentials given, which are in the middle of any range that is left free, and against the pure element for any added atoms. That with no reservoir has each cell at the potentials that favour it least, of those that the two crystals allow. A relaxation has settled once its forces are under 0.12 eV/Å and the next step promises under 0.03 eV, or once they are under 0.35 eV/Å and two steps have gained under 0.03 eV.", "check_against_measurements": {"summary": "This method failed its comparison with measurements on such contacts. Against 47 published barriers of cleanly laid contacts on III–V crystals, nearly all pure metals and two on an antimony-covered face, it was 0.30 eV off (root mean square), and 0.19 eV too low on average. The difference between two contacts on one crystal was 0.22 eV off, which is worse than the 0.17 eV of predicting none, though the difference between two semiconductors under one metal did beat that. These compounds, the ordered alloys and interface energies are unchecked. So these values are this method's, and aren't known to be a real contact's.", "properties": {}}, "notes": ["every interface is clean and at 0 K; the search lets the outer 3 to 4 Å of each crystal mix, which for a reactive metal can take up most or all of the contact, as that may be only 11 Å thick", "the search is short and can miss the lowest arrangement, and the barriers have no image lowering or band bending", "the k-mesh is shifted to leave out the zone's centre, so states at a band's very edge aren't sampled; a negative barrier means that the Fermi level lies in the band, and its size is rough", "VASP supplied the band edges' small steps from the k-mesh to the true extrema, and the spin–orbit shift", "the comparison with measurements above has no II–VI crystal; in a separate one, electron barriers on ZnS, ZnTe and CdTe were nearly 0.4 eV too low"], "caution": "Some of these results are doubtful; see the notes after them.", "electron_barrier_eV": 1.14, "hole_barrier_eV": 0.82, "hse06_band_gap_eV": 1.96, "interface_energy_J_per_m2": 0.88, "interface_energy_with_no_reservoir_J_per_m2": 1.33, "values_are": "means over the cells", "cells_without_a_result": 0, "barrier_standard_error_eV": 0.11, "barrier_standard_error_is": "from these cells' scatter", "chemical_potentials_against_the_elements_eV": {"Zn": -0.57, "Te": -0.57, "Ru": -0.32, "Ga": -0.32}, "cells": [{"contact_face": "(110)", "contact_strains_percent": [2.0, 2.0], "area_angstrom2": 52.9, "formula": "Ga28Ru20Te26Zn26", "electron_barrier_eV": 1.19, "hole_barrier_eV": 0.77, "interface_energy_J_per_m2": 0.82, "k_mesh": [4, 4, 1], "largest_force_eV_per_angstrom": 0.016, "relaxation_settled": true, "thickest_mixed_layer_angstrom": 0.0, "contact_atoms": 48, "contact_atoms_over_3.6_angstrom_from_the_semiconductors": 40, "structure_from_the_learned_potential": {"lattice_angstrom": [[4.324, 6.115, 0.0], [-4.324, 6.115, 0.0], [-1.711, -3.064, 42.964]], "species": ["Ga", "Ga", "Ga", "Ga", "Ru", "Ru", "Ru", "Ru", "Ga", "Ga", "Ga", "Ga", "Zn", "Zn", "Te", "Te", "Te", "Zn", "Zn", "Te", "Te", "Te", "Zn", "Zn", "Zn", "Zn", "Te", "Te", "Te", "Te", "Zn", "Zn", "Te", "Te", "Zn", "Zn", "Te", "Te", "Zn", "Zn", "Te", "Te", "Zn", "Zn", "Te", "Te", "Zn", "Zn", "Te", "Te", "Zn", "Zn", "Zn", "Zn", "Te", "Te", "Zn", "Zn", "Te", "Te", "Te", "Te", "Zn", "Zn", "Ga", "Ga", "Ga", "Ga", "Ru", "Ru", "Ru", "Ru", "Ga", "Ga", "Ga", "Ga", "Ru", "Ga", "Ru", "Ga", "Ru", "Ga", "Ru", "Ga", "Ru", "Ga", "Ru", "Ga", "Ru", "Ga", "Ru", "Ga", "Ru", "Ga", "Ru", "Ga", "Ru", "Ga", "Ru", "Ga"], "cartesian_positions_angstrom": [[-3.456, 5.128, -18.426], [0.867, 5.128, -18.426], [0.806, 2.074, -18.403], [0.806, 8.189, -18.403], [-1.328, 9.718, -18.324], [-1.328, 3.604, -18.324], [2.994, 6.664, -18.268], [-1.33, 6.664, -18.268], [3.309, 5.126, -16.422], [-1.015, 5.126, -16.422], [2.707, 8.175, -16.362], [-1.617, 8.175, -16.362], [2.267, 8.989, -14.126], [-2.057, 8.988, -14.126], [0.095, 4.567, -14.029], [0.094, 10.682, -14.028], [2.162, 7.642, -11.867], [-0.002, 6.135, -11.875], [4.322, 6.136, -11.874], [-2.162, 7.642, -11.866], [0.006, 4.586, -9.734], [0.006, 10.701, -9.733], [2.171, 9.177, -9.705], [-2.154, 9.177, -9.705], [0.004, 6.111, -7.555], [0.005, 12.226, -7.555], [2.166, 7.638, -7.565], [-2.159, 7.638, -7.565], [0.0, 10.701, -5.405], [0.0, 4.586, -5.405], [2.162, 3.057, -5.405], [-2.162, 3.057, -5.405], [-2.162, 7.643, -3.243], [2.162, 7.643, -3.243], [-4.324, 6.115, -3.243], [0.0, 6.115, -3.243], [0.0, 10.701, -1.081], [0.0, 4.586, -1.081], [-2.162, 9.172, -1.081], [-2.162, 3.057, -1.081], [-2.162, 7.643, 1.081], [2.162, 7.643, 1.081], [-4.324, 6.115, 1.081], [0.0, 6.115, 1.081], [0.0, 10.701, 3.243], [0.0, 4.586, 3.243], [-2.162, 9.172, 3.243], [-2.162, 3.057, 3.243], [-2.162, 7.643, 5.405], [2.162, 7.643, 5.405], [-4.324, 6.115, 5.405], [0.0, 6.115, 5.405], [2.154, 9.174, 7.549], [-2.17, 9.174, 7.549], [-0.008, 10.698, 7.576], [-0.008, 4.583, 7.576], [-4.324, 6.137, 9.717], [0.0, 6.137, 9.717], [-2.165, 7.643, 9.711], [2.158, 7.644, 9.711], [-0.107, 10.666, 11.861], [-0.106, 4.551, 11.861], [2.045, 8.976, 11.976], [-2.279, 8.975, 11.976], [-2.734, 8.165, 14.208], [1.59, 8.165, 14.208], [0.977, 5.118, 14.262], [-3.347, 5.118, 14.262], [-3.034, 6.657, 16.114], [1.289, 6.657, 16.114], [1.294, 9.714, 16.167], [1.294, 3.599, 16.167], [-0.843, 8.181, 16.243], [-0.843, 2.066, 16.243], [-0.907, 5.122, 16.266], [3.417, 5.122, 16.266], [-0.875, 3.589, 18.328], [1.287, 2.06, 18.309], [-0.878, 6.652, 18.317], [1.285, 5.124, 18.316], [-0.875, 9.703, 18.328], [1.287, 8.175, 18.309], [3.446, 6.652, 18.317], [-3.039, 5.124, 18.316], [1.289, 9.707, 20.406], [-0.874, 2.063, 20.406], [-3.038, 6.65, 20.399], [-0.874, 5.12, 20.401], [1.289, 3.592, 20.406], [-0.874, 8.178, 20.406], [1.286, 6.65, 20.399], [3.45, 5.12, 20.401], [-0.87, 9.71, 22.488], [1.291, 8.181, 22.486], [3.452, 6.646, 22.477], [-3.034, 5.118, 22.491], [-0.87, 3.596, 22.488], [1.291, 2.066, 22.486], [-0.872, 6.646, 22.477], [1.29, 5.118, 22.491]]}, "structure_relaxed_in_r2scan": {"lattice_angstrom": [[4.324, 6.115, 0.0], [-4.324, 6.115, 0.0], [-1.728, -3.056, 42.983]], "species": ["Ga", "Ga", "Ga", "Ga", "Ru", "Ru", "Ru", "Ru", "Ga", "Ga", "Ga", "Ga", "Zn", "Zn", "Te", "Te", "Te", "Zn", "Zn", "Te", "Te", "Te", "Zn", "Zn", "Zn", "Zn", "Te", "Te", "Te", "Te", "Zn", "Zn", "Te", "Te", "Zn", "Zn", "Te", "Te", "Zn", "Zn", "Te", "Te", "Zn", "Zn", "Te", "Te", "Zn", "Zn", "Te", "Te", "Zn", "Zn", "Zn", "Zn", "Te", "Te", "Zn", "Zn", "Te", "Te", "Te", "Te", "Zn", "Zn", "Ga", "Ga", "Ga", "Ga", "Ru", "Ru", "Ru", "Ru", "Ga", "Ga", "Ga", "Ga", "Ru", "Ga", "Ru", "Ga", "Ru", "Ga", "Ru", "Ga", "Ru", "Ga", "Ru", "Ga", "Ru", "Ga", "Ru", "Ga", "Ru", "Ga", "Ru", "Ga", "Ru", "Ga", "Ru", "Ga"], "cartesian_positions_angstrom": [[-3.439, 5.116, -18.44], [0.884, 5.116, -18.44], [0.819, 2.068, -18.396], [0.819, 8.182, -18.396], [-1.305, 9.716, -18.336], [-1.305, 3.602, -18.336], [3.006, 6.655, -18.285], [-1.317, 6.655, -18.285], [3.324, 5.125, -16.421], [-1.0, 5.125, -16.421], [2.723, 8.156, -16.351], [-1.601, 8.156, -16.351], [2.254, 8.967, -14.126], [-2.07, 8.966, -14.126], [0.068, 4.58, -14.032], [0.068, 10.694, -14.032], [2.139, 7.651, -11.853], [-0.029, 6.143, -11.879], [4.295, 6.143, -11.879], [-2.185, 7.651, -11.853], [-0.002, 4.593, -9.732], [-0.002, 10.708, -9.732], [2.163, 9.182, -9.707], [-2.161, 9.182, -9.707], [-0.002, 6.112, -7.565], [-0.002, 12.226, -7.565], [2.16, 7.645, -7.559], [-2.164, 7.645, -7.559], [0.0, 10.701, -5.405], [0.0, 4.586, -5.405], [2.162, 3.057, -5.405], [-2.162, 3.057, -5.405], [-2.162, 7.643, -3.243], [2.162, 7.643, -3.243], [-4.324, 6.115, -3.243], [0.0, 6.115, -3.243], [0.0, 10.701, -1.081], [0.0, 4.586, -1.081], [-2.162, 9.172, -1.081], [-2.162, 3.057, -1.081], [-2.162, 7.643, 1.081], [2.162, 7.643, 1.081], [-4.324, 6.115, 1.081], [0.0, 6.115, 1.081], [0.0, 10.701, 3.243], [0.0, 4.586, 3.243], [-2.162, 9.172, 3.243], [-2.162, 3.057, 3.243], [-2.162, 7.643, 5.405], [2.162, 7.643, 5.405], [-4.324, 6.115, 5.405], [0.0, 6.115, 5.405], [2.155, 9.18, 7.55], [-2.168, 9.18, 7.55], [-0.004, 10.705, 7.57], [-0.004, 4.59, 7.57], [-4.303, 6.14, 9.716], [0.021, 6.14, 9.716], [-2.148, 7.646, 9.693], [2.176, 7.646, 9.693], [-0.084, 10.687, 11.864], [-0.084, 4.573, 11.864], [2.055, 8.962, 11.964], [-2.269, 8.962, 11.964], [-2.747, 8.154, 14.186], [1.577, 8.154, 14.186], [0.972, 5.124, 14.255], [-3.352, 5.124, 14.255], [-3.036, 6.654, 16.119], [1.287, 6.654, 16.119], [1.277, 9.715, 16.169], [1.277, 3.6, 16.168], [-0.847, 8.182, 16.229], [-0.847, 2.067, 16.229], [-0.913, 5.116, 16.272], [3.41, 5.116, 16.272], [-0.88, 3.585, 18.324], [1.286, 2.058, 18.309], [-0.876, 6.653, 18.308], [1.284, 5.127, 18.32], [-0.88, 9.7, 18.324], [1.286, 8.173, 18.309], [3.447, 6.653, 18.308], [-3.04, 5.127, 18.32], [1.283, 9.707, 20.409], [-0.878, 2.063, 20.409], [-3.039, 6.65, 20.406], [-0.878, 5.121, 20.405], [1.283, 3.592, 20.409], [-0.878, 8.178, 20.409], [1.285, 6.65, 20.406], [3.446, 5.121, 20.405], [-0.878, 9.711, 22.507], [1.285, 8.185, 22.496], [3.449, 6.644, 22.491], [-3.041, 5.116, 22.506], [-0.878, 3.597, 22.507], [1.285, 2.07, 22.496], [-0.875, 6.644, 22.491], [1.283, 5.116, 22.506]]}}, {"contact_face": "(100)", "contact_strains_percent": [2.0, -3.9], "area_angstrom2": 52.9, "formula": "Ga32Ru24Te29Zn25", "electron_barrier_eV": 1.29, "hole_barrier_eV": 0.67, "interface_energy_J_per_m2": 0.79, "rough_electron_barriers_at_the_semiconductors_upper_and_lower_faces_from_the_field_in_its_middle_eV": [1.03, 1.55], "k_mesh": [4, 4, 1], "largest_force_eV_per_angstrom": 0.116, "relaxation_settled": true, "thickest_mixed_layer_angstrom": 0.7, "contact_atoms": 56, "contact_atoms_over_3.6_angstrom_from_the_semiconductors": 43, "structure_from_the_learned_potential": {"lattice_angstrom": [[0.0, 6.115, 0.0], [-8.647, 0.0, 0.0], [-1.191, 2.988, 45.341]], "species": ["Ga", "Ga", "Ga", "Ga", "Ga", "Ga", "Ru", "Ru", "Ru", "Ru", "Ru", "Ru", "Ga", "Ga", "Ga", "Ga", "Ga", "Ga", "Te", "Ga", "Te", "Te", "Te", "Zn", "Zn", "Te", "Te", "Te", "Zn", "Zn", "Zn", "Zn", "Te", "Te", "Te", "Te", "Zn", "Zn", "Te", "Te", "Zn", "Zn", "Te", "Te", "Zn", "Zn", "Te", "Te", "Zn", "Zn", "Te", "Te", "Zn", "Zn", "Te", "Te", "Zn", "Zn", "Zn", "Zn", "Te", "Te", "Zn", "Te", "Zn", "Te", "Zn", "Te", "Te", "Zn", "Te", "Te", "Ga", "Zn", "Ga", "Ga", "Ga", "Ga", "Ga", "Ga", "Ru", "Ru", "Ru", "Ru", "Ru", "Ru", "Ga", "Ga", "Ga", "Ga", "Ga", "Ga", "Ru", "Ru", "Ru", "Ru", "Ru", "Ru", "Ga", "Ga", "Ga", "Ga", "Ga", "Ga", "Ru", "Ru", "Ru", "Ru", "Ru", "Ru"], "cartesian_positions_angstrom": [[-2.148, 5.224, -19.746], [-2.149, 2.131, -19.725], [-7.91, 5.225, -19.677], [-7.892, 2.131, -19.679], [-5.049, 2.131, -19.678], [-5.03, 5.225, -19.675], [-0.739, 3.67, -18.231], [-3.558, 3.669, -18.227], [-6.472, 3.71, -18.167], [-0.729, 0.621, -18.16], [-3.568, 0.618, -18.153], [-6.472, 0.578, -17.98], [-8.009, 2.229, -16.813], [-4.941, 2.228, -16.81], [-2.147, 5.199, -16.785], [-8.004, 5.132, -16.679], [-4.944, 5.129, -16.676], [-2.149, 2.139, -16.591], [-6.476, 1.206, -15.005], [-2.158, 2.976, -14.224], [-0.016, 4.552, -14.046], [-4.311, 4.535, -14.04], [-2.16, 1.551, -11.918], [-4.355, 0.025, -11.902], [-8.608, 0.029, -11.9], [-6.481, 1.553, -11.811], [-4.311, 4.59, -9.733], [-0.012, 4.59, -9.734], [-2.161, 3.068, -9.732], [-6.484, 3.074, -9.692], [-4.318, 6.112, -7.568], [-0.004, 6.112, -7.568], [-2.162, 1.53, -7.574], [-6.485, 1.523, -7.547], [-4.324, 4.586, -5.405], [0.0, 4.586, -5.405], [-2.162, 3.057, -5.405], [-6.486, 3.057, -5.405], [-2.162, 1.529, -3.243], [-6.486, 1.529, -3.243], [0.0, 0.0, -3.243], [-4.324, 0.0, -3.243], [0.0, 4.586, -1.081], [-4.324, 4.586, -1.081], [-6.486, 3.057, -1.081], [-2.162, 3.057, -1.081], [-6.486, 1.529, 1.081], [-2.162, 1.529, 1.081], [-4.324, 0.0, 1.081], [0.0, 0.0, 1.081], [-4.324, 4.586, 3.243], [0.0, 4.586, 3.243], [-2.162, 3.057, 3.243], [-6.486, 3.057, 3.243], [-2.162, 1.529, 5.405], [-6.486, 1.529, 5.405], [0.0, 0.0, 5.405], [-4.324, 0.0, 5.405], [-2.157, 3.053, 7.551], [-6.47, 3.056, 7.552], [-8.638, 4.575, 7.571], [-4.315, 4.585, 7.576], [-8.618, 0.014, 9.7], [-2.149, 1.506, 9.712], [-4.319, 6.099, 9.738], [-6.467, 1.535, 9.733], [-2.152, 3.086, 11.813], [-8.618, 4.582, 11.875], [-4.307, 4.572, 11.914], [-6.445, 3.023, 11.921], [-6.424, 1.334, 13.999], [-2.135, 1.65, 14.012], [-0.089, 5.947, 14.21], [-4.119, 5.853, 14.257], [-3.393, 5.124, 16.51], [-0.434, 5.141, 16.539], [-6.228, 2.067, 16.639], [-3.289, 2.069, 16.69], [-0.499, 2.067, 16.753], [-6.19, 5.15, 16.807], [-1.906, 3.676, 18.051], [-7.672, 3.6, 18.054], [-4.767, 3.565, 18.077], [-1.907, 0.505, 18.106], [-7.67, 0.555, 18.113], [-4.76, 0.574, 18.119], [-0.475, 2.089, 19.622], [-0.447, 5.128, 19.628], [-3.352, 5.126, 19.628], [-6.227, 2.083, 19.629], [-6.217, 5.126, 19.634], [-3.313, 2.089, 19.635], [-7.664, 0.552, 21.126], [-4.78, 0.552, 21.125], [-1.895, 0.548, 21.127], [-7.664, 3.605, 21.122], [-4.78, 3.605, 21.121], [-1.895, 3.611, 21.123], [-0.449, 2.08, 22.637], [-6.228, 2.079, 22.637], [-3.338, 2.08, 22.634], [-0.444, 5.134, 22.638], [-6.231, 5.134, 22.634], [-3.34, 5.136, 22.633], [-7.662, 0.55, 24.152], [-4.788, 0.55, 24.127], [-1.891, 0.55, 24.128], [-7.662, 3.601, 24.185], [-4.789, 3.61, 24.136], [-1.888, 3.611, 24.136]]}, "structure_relaxed_in_r2scan": {"lattice_angstrom": [[0.0, 6.115, 0.0], [-8.647, 0.0, 0.0], [-1.227, 3.017, 45.393]], "species": ["Ga", "Ga", "Ga", "Ga", "Ga", "Ga", "Ru", "Ru", "Ru", "Ru", "Ru", "Ru", "Ga", "Ga", "Ga", "Ga", "Ga", "Ga", "Te", "Ga", "Te", "Te", "Te", "Zn", "Zn", "Te", "Te", "Te", "Zn", "Zn", "Zn", "Zn", "Te", "Te", "Te", "Te", "Zn", "Zn", "Te", "Te", "Zn", "Zn", "Te", "Te", "Zn", "Zn", "Te", "Te", "Zn", "Zn", "Te", "Te", "Zn", "Zn", "Te", "Te", "Zn", "Zn", "Zn", "Zn", "Te", "Te", "Zn", "Te", "Zn", "Te", "Zn", "Te", "Te", "Zn", "Te", "Te", "Ga", "Zn", "Ga", "Ga", "Ga", "Ga", "Ga", "Ga", "Ru", "Ru", "Ru", "Ru", "Ru", "Ru", "Ga", "Ga", "Ga", "Ga", "Ga", "Ga", "Ru", "Ru", "Ru", "Ru", "Ru", "Ru", "Ga", "Ga", "Ga", "Ga", "Ga", "Ga", "Ru", "Ru", "Ru", "Ru", "Ru", "Ru"], "cartesian_positions_angstrom": [[-2.138, 5.222, -19.737], [-2.144, 2.051, -19.726], [-7.907, 5.217, -19.672], [-7.873, 2.059, -19.675], [-5.042, 2.061, -19.671], [-5.02, 5.217, -19.671], [-0.727, 3.611, -18.28], [-3.55, 3.617, -18.261], [-6.459, 3.664, -18.225], [-0.689, 0.597, -18.164], [-3.589, 0.584, -18.151], [-6.462, 0.445, -17.811], [-8.007, 2.201, -16.796], [-4.924, 2.196, -16.793], [-2.127, 5.169, -16.873], [-8.058, 5.049, -16.626], [-4.864, 5.051, -16.602], [-2.144, 2.076, -16.598], [-6.476, 1.24, -14.955], [-2.182, 2.946, -14.26], [-0.015, 4.551, -14.038], [-4.376, 4.509, -14.002], [-2.17, 1.563, -11.924], [-4.365, 0.051, -11.897], [-8.619, 0.055, -11.894], [-6.493, 1.572, -11.81], [-4.318, 4.606, -9.737], [-0.022, 4.604, -9.739], [-2.171, 3.081, -9.74], [-6.492, 3.103, -9.68], [-4.322, 6.123, -7.574], [-0.01, 6.122, -7.575], [-2.166, 1.539, -7.575], [-6.49, 1.53, -7.547], [-4.324, 4.586, -5.405], [0.0, 4.586, -5.405], [-2.162, 3.057, -5.405], [-6.486, 3.057, -5.405], [-2.162, 1.529, -3.243], [-6.486, 1.529, -3.243], [0.0, 0.0, -3.243], [-4.324, 0.0, -3.243], [0.0, 4.586, -1.081], [-4.324, 4.586, -1.081], [-6.486, 3.057, -1.081], [-2.162, 3.057, -1.081], [-6.486, 1.529, 1.081], [-2.162, 1.529, 1.081], [-4.324, 0.0, 1.081], [0.0, 0.0, 1.081], [-4.324, 4.586, 3.243], [0.0, 4.586, 3.243], [-2.162, 3.057, 3.243], [-6.486, 3.057, 3.243], [-2.162, 1.529, 5.405], [-6.486, 1.529, 5.405], [0.0, 0.0, 5.405], [-4.324, 0.0, 5.405], [-2.139, 3.055, 7.556], [-6.454, 3.062, 7.553], [-8.62, 4.578, 7.563], [-4.296, 4.586, 7.564], [-8.578, 0.024, 9.688], [-2.114, 1.505, 9.707], [-4.293, 6.109, 9.721], [-6.432, 1.548, 9.731], [-2.099, 3.085, 11.806], [-8.57, 4.592, 11.85], [-4.258, 4.568, 11.871], [-6.408, 3.023, 11.939], [-6.364, 1.33, 14.012], [-2.041, 1.718, 14.068], [-0.055, 5.915, 14.204], [-4.013, 5.824, 14.19], [-3.508, 5.104, 16.449], [-0.397, 5.114, 16.518], [-6.272, 2.042, 16.631], [-3.255, 2.07, 16.74], [-0.598, 2.09, 16.796], [-6.22, 5.149, 16.886], [-1.948, 3.805, 18.062], [-7.713, 3.566, 18.071], [-4.786, 3.513, 18.072], [-1.946, 0.402, 18.118], [-7.736, 0.581, 18.143], [-4.768, 0.608, 18.173], [-0.534, 2.108, 19.642], [-0.447, 5.103, 19.686], [-3.423, 5.097, 19.687], [-6.263, 2.093, 19.654], [-6.246, 5.117, 19.64], [-3.312, 2.114, 19.656], [-7.693, 0.556, 21.144], [-4.802, 0.558, 21.162], [-1.932, 0.541, 21.154], [-7.679, 3.596, 21.2], [-4.834, 3.593, 21.19], [-1.919, 3.616, 21.197], [-0.476, 2.048, 22.675], [-6.261, 2.04, 22.69], [-3.362, 2.07, 22.672], [-0.464, 5.159, 22.68], [-6.261, 5.163, 22.68], [-3.375, 5.145, 22.672], [-7.691, 0.541, 24.232], [-4.8, 0.554, 24.181], [-1.928, 0.548, 24.172], [-7.687, 3.588, 24.198], [-4.83, 3.61, 24.144], [-1.9, 3.612, 24.141]]}}, {"contact_face": "(110)", "contact_strains_percent": [2.0, 2.0], "area_angstrom2": 79.3, "formula": "Ga42Ru37Te39Zn38", "electron_barrier_eV": 0.94, "hole_barrier_eV": 1.02, "interface_energy_J_per_m2": 1.03, "rough_electron_barriers_at_the_semiconductors_upper_and_lower_faces_from_the_field_in_its_middle_eV": [0.79, 1.09], "k_mesh": [4, 4, 1], "largest_force_eV_per_angstrom": 0.066, "relaxation_settled": true, "thickest_mixed_layer_angstrom": 0.0, "contact_atoms": 79, "contact_atoms_over_3.6_angstrom_from_the_semiconductors": 60, "structure_from_the_learned_potential": {"lattice_angstrom": [[4.324, 6.115, 0.0], [-8.647, 6.115, 0.0], [-0.138, -2.164, 42.833]], "species": ["Ga", "Ga", "Ga", "Ga", "Ru", "Ga", "Ga", "Ru", "Ru", "Ru", "Ru", "Ru", "Ga", "Ga", "Ga", "Ga", "Ga", "Ga", "Ru", "Te", "Zn", "Zn", "Te", "Te", "Te", "Te", "Te", "Zn", "Zn", "Zn", "Zn", "Zn", "Te", "Te", "Te", "Zn", "Te", "Te", "Te", "Zn", "Zn", "Zn", "Te", "Te", "Te", "Zn", "Zn", "Zn", "Te", "Te", "Te", "Zn", "Zn", "Zn", "Te", "Te", "Te", "Zn", "Zn", "Zn", "Te", "Te", "Te", "Zn", "Zn", "Zn", "Te", "Te", "Te", "Zn", "Zn", "Zn", "Zn", "Zn", "Zn", "Te", "Te", "Te", "Te", "Zn", "Zn", "Zn", "Te", "Te", "Zn", "Zn", "Te", "Te", "Te", "Zn", "Te", "Te", "Te", "Zn", "Zn", "Zn", "Ru", "Ru", "Ga", "Ru", "Ga", "Ru", "Ru", "Ga", "Ga", "Ga", "Ga", "Ru", "Ru", "Ru", "Ga", "Ru", "Ru", "Ru", "Ga", "Ru", "Ga", "Ga", "Ga", "Ga", "Ru", "Ga", "Ru", "Ga", "Ru", "Ga", "Ru", "Ga", "Ru", "Ga", "Ru", "Ga", "Ru", "Ga", "Ru", "Ga", "Ru", "Ga", "Ru", "Ga", "Ru", "Ga", "Ru", "Ga", "Ru", "Ga", "Ru", "Ga", "Ru", "Ga", "Ru", "Ga", "Ru", "Ga", "Ru", "Ga"], "cartesian_positions_angstrom": [[-2.319, 7.878, -16.073], [-5.212, 6.82, -16.055], [-8.076, 5.778, -16.033], [-3.78, 2.78, -16.04], [-1.647, 1.223, -16.088], [1.999, 4.752, -16.027], [-0.86, 3.751, -15.991], [-5.908, 4.253, -15.983], [1.234, 2.267, -15.955], [-2.949, 5.256, -15.933], [-4.471, 9.364, -15.945], [-0.13, 6.318, -15.898], [-4.504, 5.062, -14.082], [-0.23, 1.419, -14.092], [-5.816, 8.669, -14.071], [1.287, 6.952, -14.072], [-1.654, 6.13, -14.028], [-3.108, 9.914, -13.912], [-6.72, 6.211, -13.839], [-2.414, 7.785, -12.042], [-4.016, 11.876, -11.968], [-4.56, 6.192, -11.836], [-1.912, 1.366, -11.796], [-6.475, 7.93, -11.629], [-0.049, 4.806, -9.91], [-4.314, 4.544, -9.789], [-4.272, 10.666, -9.656], [-2.037, 3.142, -9.672], [-2.118, 9.103, -9.68], [2.01, 3.382, -9.369], [-0.006, 6.055, -7.609], [-4.311, 6.071, -7.592], [2.148, 7.644, -7.577], [-6.471, 7.636, -7.544], [-2.159, 7.602, -7.552], [-0.003, 0.044, -7.52], [-4.324, 4.586, -5.405], [-4.324, 10.701, -5.405], [0.0, 4.586, -5.405], [-2.162, 9.172, -5.405], [-6.486, 9.172, -5.405], [-2.162, 3.057, -5.405], [-2.162, 7.643, -3.243], [-6.486, 7.643, -3.243], [-2.162, 1.529, -3.243], [-4.324, 6.115, -3.243], [-8.647, 6.115, -3.243], [0.0, 6.115, -3.243], [-4.324, 4.586, -1.081], [-4.324, 10.701, -1.081], [0.0, 4.586, -1.081], [-2.162, 9.172, -1.081], [-6.486, 9.172, -1.081], [-2.162, 3.057, -1.081], [-2.162, 7.643, 1.081], [-6.486, 7.643, 1.081], [-2.162, 1.529, 1.081], [-4.324, 6.115, 1.081], [-8.647, 6.115, 1.081], [0.0, 6.115, 1.081], [-4.324, 4.586, 3.243], [-4.324, 10.701, 3.243], [0.0, 4.586, 3.243], [-2.162, 9.172, 3.243], [-6.486, 9.172, 3.243], [-2.162, 3.057, 3.243], [-2.162, 7.643, 5.405], [-6.486, 7.643, 5.405], [-2.162, 1.529, 5.405], [-4.324, 6.115, 5.405], [-8.647, 6.115, 5.405], [0.0, 6.115, 5.405], [-2.201, 9.157, 7.528], [-6.469, 9.166, 7.55], [-2.138, 3.074, 7.556], [-4.358, 4.546, 7.57], [0.038, 4.601, 7.58], [-4.33, 10.724, 7.598], [-2.202, 7.419, 9.56], [-0.008, 0.119, 9.688], [0.136, 6.185, 9.692], [-4.438, 6.017, 9.759], [-6.482, 7.69, 9.766], [-2.108, 1.686, 9.82], [-2.262, 9.3, 11.229], [2.118, 3.248, 11.808], [-4.282, 10.724, 11.873], [-4.445, 4.417, 11.924], [0.101, 4.9, 11.978], [-2.023, 3.256, 12.071], [-1.286, 1.561, 13.994], [-6.389, 8.1, 14.149], [-2.62, 6.309, 14.304], [0.462, 6.236, 14.318], [-5.443, 4.727, 14.403], [-3.815, 10.088, 14.429], [0.376, 2.104, 16.048], [1.85, 7.217, 16.282], [-0.289, 8.738, 16.347], [-5.417, 9.271, 16.308], [1.13, 4.644, 16.382], [-3.817, 5.132, 16.353], [-1.005, 6.155, 16.361], [-1.732, 3.632, 16.391], [-3.223, 7.843, 16.425], [-4.624, 11.778, 16.429], [-6.0, 6.618, 16.469], [-2.427, 10.287, 16.442], [-0.285, 4.1, 18.455], [-1.721, 8.199, 18.47], [-1.012, 1.59, 18.419], [-7.514, 6.234, 18.472], [-4.601, 7.21, 18.482], [-3.172, 3.093, 18.481], [-6.789, 8.733, 18.436], [2.573, 5.174, 18.48], [-2.446, 5.659, 18.473], [0.435, 6.684, 18.472], [-3.923, 9.761, 18.486], [-5.301, 4.64, 18.504], [-2.456, 10.269, 20.543], [-6.052, 6.693, 20.557], [1.871, 7.196, 20.559], [-1.74, 3.622, 20.544], [-5.34, 9.232, 20.556], [-4.618, 11.784, 20.552], [-3.885, 5.168, 20.558], [-3.164, 7.716, 20.563], [-1.007, 6.168, 20.546], [-0.294, 8.728, 20.556], [0.426, 2.1, 20.548], [1.148, 4.643, 20.547], [-1.729, 8.222, 22.644], [-5.337, 4.652, 22.637], [2.592, 5.156, 22.638], [-1.01, 1.596, 22.634], [-4.617, 7.193, 22.652], [-3.899, 9.741, 22.636], [-3.178, 3.128, 22.643], [-2.455, 5.671, 22.643], [-0.298, 4.137, 22.616], [0.432, 6.692, 22.632], [-7.5, 6.182, 22.638], [-6.779, 8.722, 22.644], [-1.003, 6.169, 24.707], [-0.285, 8.721, 24.742], [-5.33, 9.228, 24.739], [-4.595, 11.792, 24.706], [-3.901, 5.144, 24.739], [-3.163, 7.708, 24.722], [1.875, 7.204, 24.707], [-1.722, 3.635, 24.716], [0.416, 2.115, 24.723], [1.115, 4.634, 24.682], [-2.456, 10.264, 24.714], [-6.07, 6.691, 24.736]]}, "structure_relaxed_in_r2scan": {"lattice_angstrom": [[4.324, 6.115, 0.0], [-8.647, 6.115, 0.0], [-0.125, -2.15, 42.833]], "species": ["Ga", "Ga", "Ga", "Ga", "Ru", "Ga", "Ga", "Ru", "Ru", "Ru", "Ru", "Ru", "Ga", "Ga", "Ga", "Ga", "Ga", "Ga", "Ru", "Te", "Zn", "Zn", "Te", "Te", "Te", "Te", "Te", "Zn", "Zn", "Zn", "Zn", "Zn", "Te", "Te", "Te", "Zn", "Te", "Te", "Te", "Zn", "Zn", "Zn", "Te", "Te", "Te", "Zn", "Zn", "Zn", "Te", "Te", "Te", "Zn", "Zn", "Zn", "Te", "Te", "Te", "Zn", "Zn", "Zn", "Te", "Te", "Te", "Zn", "Zn", "Zn", "Te", "Te", "Te", "Zn", "Zn", "Zn", "Zn", "Zn", "Zn", "Te", "Te", "Te", "Te", "Zn", "Zn", "Zn", "Te", "Te", "Zn", "Zn", "Te", "Te", "Te", "Zn", "Te", "Te", "Te", "Zn", "Zn", "Zn", "Ru", "Ru", "Ga", "Ru", "Ga", "Ru", "Ru", "Ga", "Ga", "Ga", "Ga", "Ru", "Ru", "Ru", "Ga", "Ru", "Ru", "Ru", "Ga", "Ru", "Ga", "Ga", "Ga", "Ga", "Ru", "Ga", "Ru", "Ga", "Ru", "Ga", "Ru", "Ga", "Ru", "Ga", "Ru", "Ga", "Ru", "Ga", "Ru", "Ga", "Ru", "Ga", "Ru", "Ga", "Ru", "Ga", "Ru", "Ga", "Ru", "Ga", "Ru", "Ga", "Ru", "Ga", "Ru", "Ga", "Ru", "Ga", "Ru", "Ga"], "cartesian_positions_angstrom": [[-2.341, 7.866, -16.069], [-5.222, 6.801, -16.008], [-8.073, 5.774, -16.006], [-3.785, 2.761, -16.043], [-1.641, 1.217, -16.089], [1.989, 4.762, -16.012], [-0.869, 3.74, -16.005], [-5.926, 4.234, -15.984], [1.236, 2.264, -15.95], [-2.967, 5.246, -15.94], [-4.48, 9.368, -15.976], [-0.147, 6.306, -15.912], [-4.516, 4.964, -14.069], [-0.212, 1.426, -14.096], [-5.809, 8.68, -14.074], [1.275, 6.938, -14.098], [-1.672, 6.113, -14.044], [-3.137, 9.918, -13.913], [-6.708, 6.212, -13.821], [-2.426, 7.798, -12.067], [-4.017, 11.816, -11.996], [-4.57, 6.173, -11.874], [-1.866, 1.494, -11.861], [-6.466, 7.932, -11.639], [-0.038, 4.807, -9.904], [-4.325, 4.554, -9.78], [-4.263, 10.68, -9.649], [-2.046, 3.167, -9.66], [-2.123, 9.094, -9.695], [2.028, 3.389, -9.374], [-0.006, 6.06, -7.62], [-4.313, 6.073, -7.608], [2.148, 7.654, -7.571], [-6.468, 7.644, -7.538], [-2.158, 7.605, -7.542], [-0.002, 0.053, -7.537], [-4.324, 4.586, -5.405], [-4.324, 10.701, -5.405], [0.0, 4.586, -5.405], [-2.162, 9.172, -5.405], [-6.486, 9.172, -5.405], [-2.162, 3.057, -5.405], [-2.162, 7.643, -3.243], [-6.486, 7.643, -3.243], [-2.162, 1.529, -3.243], [-4.324, 6.115, -3.243], [-8.647, 6.115, -3.243], [0.0, 6.115, -3.243], [-4.324, 4.586, -1.081], [-4.324, 10.701, -1.081], [0.0, 4.586, -1.081], [-2.162, 9.172, -1.081], [-6.486, 9.172, -1.081], [-2.162, 3.057, -1.081], [-2.162, 7.643, 1.081], [-6.486, 7.643, 1.081], [-2.162, 1.529, 1.081], [-4.324, 6.115, 1.081], [-8.647, 6.115, 1.081], [0.0, 6.115, 1.081], [-4.324, 4.586, 3.243], [-4.324, 10.701, 3.243], [0.0, 4.586, 3.243], [-2.162, 9.172, 3.243], [-6.486, 9.172, 3.243], [-2.162, 3.057, 3.243], [-2.162, 7.643, 5.405], [-6.486, 7.643, 5.405], [-2.162, 1.529, 5.405], [-4.324, 6.115, 5.405], [-8.647, 6.115, 5.405], [0.0, 6.115, 5.405], [-2.203, 9.16, 7.536], [-6.47, 9.165, 7.563], [-2.133, 3.071, 7.578], [-4.355, 4.545, 7.562], [0.044, 4.607, 7.578], [-4.33, 10.728, 7.595], [-2.207, 7.408, 9.539], [-0.017, 0.114, 9.707], [0.155, 6.196, 9.704], [-4.453, 6.01, 9.769], [-6.488, 7.689, 9.766], [-2.098, 1.702, 9.836], [-2.266, 9.275, 11.219], [2.106, 3.259, 11.821], [-4.276, 10.702, 11.872], [-4.464, 4.412, 11.915], [0.096, 4.923, 11.99], [-2.03, 3.295, 12.145], [-1.285, 1.526, 13.954], [-6.386, 8.092, 14.143], [-2.621, 6.295, 14.316], [0.479, 6.243, 14.336], [-5.443, 4.756, 14.411], [-3.828, 10.094, 14.439], [0.357, 2.113, 16.03], [1.871, 7.231, 16.295], [-0.296, 8.726, 16.347], [-5.437, 9.29, 16.303], [1.118, 4.637, 16.379], [-3.817, 5.093, 16.368], [-0.983, 6.107, 16.372], [-1.728, 3.616, 16.381], [-3.223, 7.851, 16.409], [-4.613, 11.798, 16.418], [-6.0, 6.627, 16.479], [-2.438, 10.3, 16.454], [-0.284, 4.093, 18.469], [-1.706, 8.185, 18.437], [-1.009, 1.593, 18.409], [-7.52, 6.254, 18.466], [-4.592, 7.219, 18.471], [-3.168, 3.084, 18.487], [-6.795, 8.739, 18.422], [2.569, 5.177, 18.463], [-2.444, 5.647, 18.461], [0.443, 6.68, 18.455], [-3.928, 9.766, 18.464], [-5.295, 4.639, 18.492], [-2.458, 10.268, 20.514], [-6.055, 6.686, 20.555], [1.879, 7.194, 20.556], [-1.737, 3.628, 20.554], [-5.342, 9.219, 20.534], [-4.619, 11.779, 20.557], [-3.885, 5.179, 20.54], [-3.155, 7.722, 20.566], [-1.011, 6.182, 20.525], [-0.295, 8.732, 20.568], [0.433, 2.096, 20.543], [1.15, 4.647, 20.556], [-1.73, 8.231, 22.663], [-5.337, 4.651, 22.623], [2.592, 5.143, 22.646], [-1.006, 1.592, 22.628], [-4.621, 7.19, 22.649], [-3.897, 9.741, 22.627], [-3.164, 3.149, 22.65], [-2.454, 5.684, 22.638], [-0.299, 4.139, 22.623], [0.429, 6.699, 22.621], [-7.49, 6.176, 22.652], [-6.771, 8.723, 22.64], [-1.002, 6.168, 24.715], [-0.286, 8.722, 24.744], [-5.325, 9.221, 24.755], [-4.597, 11.8, 24.705], [-3.913, 5.143, 24.756], [-3.168, 7.709, 24.718], [1.874, 7.222, 24.708], [-1.716, 3.64, 24.729], [0.425, 2.121, 24.728], [1.123, 4.648, 24.695], [-2.453, 10.27, 24.723], [-6.071, 6.694, 24.74]]}}], "notes_on_the_results": {"notes": ["in cell 2 the two interfaces together are rich in the semiconductor's anions, as the search could choose among a face's endings and add atoms; a real contact with fewer to draw on could have another barrier", "the search could add or remove atoms at the chemical potentials given, as if from a reservoir, and the interface energy includes what that gained; had the two crystals been their only source, with pure elements left over, the same cells would give 1.33 J/m², or less if those elements reacted in turn", "the calculated gap is 0.2 to 0.4 eV narrower than the measured one"]}, "run_times": ["structure search with the learned potential PET-MAD, 3 runs (100 to 156 atoms): 522 to 764 s each on 16 vCPUs (AMD EPYC).", "r²SCAN relaxation in our DFT code, 3 runs (100 to 156 atoms): 131 to 492 s each on 16 vCPUs (AMD EPYC).", "r²SCAN single point in our DFT code (100 atoms): 928 s on 16 vCPUs (AMD EPYC).", "r²SCAN single point in our DFT code (110 atoms): 282 s on 16 vCPUs (AMD EPYC).", "r²SCAN single point in our DFT code (156 atoms): 719 s on 60 vCPUs (Intel Xeon)."]}